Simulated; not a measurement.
{"formula": "RhAl", "space_group": "Pm-3m", "property": "relaxed structure and ground state", "method": {"name": "vdW-DF2", "program": "VASP 6.6.1", "in_general": "The crystal is relaxed with density functional theory in VASP, a plane-wave PAW code, using vdW-DF2, a nonlocal van der Waals functional, with spin. DFT starts from a learned potential's guess (PET-MAD or PET-OMat) where that lies near the starting structure, and from the starting structure too where the guess goes far. A few collinear magnetic orders are tried wherever a moment survives, and the relaxation keeps the starting symmetry unless such an order lowers it. All this is at 0 K, for perfectly ordered crystals, without zero-point energy, spin–orbit coupling or a Hubbard U. VASP gives the energies, forces and stresses, and our own optimiser moves the atoms and the cell, with the stress corrected for the finite cutoff."}, "values": {"volume_Å3_per_atom": 14.3, "density_g_per_cm3": 7.54, "formation_energy_eV_per_atom": -1.027, "band_gap_eV": 0.0, "magnetic_order": "none"}, "structure": {"cell": {"a": 3.058}, "sites": [["Rh", "1a", 0, 0, 0], ["Al", "1b", 0.5, 0.5, 0.5]], "relaxed_in": "vdW-DF2", "starting_structure": "a calculated one from the Materials Project", "before_relaxation": {"space_group": "Pm-3m", "cell": {"a": 2.977}, "sites": [["Rh", "1a", 0, 0, 0], ["Al", "1b", 0.5, 0.5, 0.5]]}}, "notes_on_the_results": {"notes": ["Relaxed RhAl: space group Pm-3m, 2 atoms in the primitive cell, 14.30 Å³ per atom, 7.54 g/cm³", "Neighbours: Rh has 8 Al at 2.65 Å and 6 Rh at 3.06 Å. Al has 8 Rh at 2.65 Å and 6 Al at 3.06 Å.", "Formation energy: −1.027 eV per atom, from fcc Rh (space group Fm-3m) and fcc Al (space group Fm-3m).", "Magnetism: no moments. No lower state came from starting with parallel spins.", "Band gap (vdW-DF2): none, so it is a metal. The density of states at the Fermi level, averaged over about 0.1 eV, is 0.31 per eV per atom."]}, "run_times": {"this_calculation": ["VASP, vdW-DF2 single point, 3 runs (2 atoms, light settings): from 7 s (1,372 k-points) to 19 s (1,372 k-points, spin-polarised) on 16 vCPUs, summing to 44 s.", "The learned potential PET-OMat, finite-difference Hessian to precondition DFT's relaxation, 2 runs (2 atoms): 9 s each on 4 vCPUs (AMD EPYC).", "VASP, vdW-DF2 relaxation, 2 runs (2 atoms, 3 steps): 23 s (1,458 k-points) and 51 s (3,456 k-points) on 16 vCPUs.", "VASP, vdW-DF2 single point with band energies (2 atoms, 1,458 k-points, bands at 140 k-points): 25 s on 16 vCPUs (AMD EPYC).", "Together these used 39 vCPU-minutes."]}}